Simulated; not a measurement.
{"formula": "CoSnSb", "space_group": "F-43m", "property": "optical response and colour of a metal", "method": {"name": "r²SCAN", "program": "dft", "known_error": "In our tests on 21 metals, its reflectance near 633 nm missed the measured one by 4 percentage points in the median, but by 19 to 28 in copper, TiN and AuAl₂, and in an earlier test by 38 in VN."}, "notes": ["The spectrum is that of independent particles, without local fields or spin–orbit coupling. The free electrons' damping isn't calculated, but taken as 0.1 eV. The transitions between bands are smeared by 0.1 eV, and their lifetimes, which would smooth peaks and dips, are left out.", "A reflectance is a flat surface's at normal incidence, and the colour is that of its mirror reflection in daylight. They and ε are means over polarisations. The film is free-standing and has that mean ε, and the sunlight is AM1.5G. The sphere is far smaller than the wavelength, and a value for a range is a mean over photon energy. The dip is the lowest clear local minimum from 390 to 750 nm, and its place is only rough.", "The lowest plasmon is taken as the first energy at which ε₁ rises through zero with an ε₂ under 2, or under 5 if that zero is sharp. The strongest peak of energy loss can lie far higher. Over 8 eV ε₁ often grazes zero, so the plasmon can be many eV wide, and another zero could have counted. Its energy hasn't been tested against measurement.", "The remaining notes are on the crystal's structure and ground state.", "r²SCAN puts the magnetic metals Cr, Fe and Co too low in energy beside many of their compounds, so one that has been made can seem unstable, most of all where that element is among its competing phases. r²SCAN puts grey tin, the reference for Sn, about 0.1 eV per atom too far below white tin, the metal (against the real difference in Mehl et al., arXiv:2010.07168). So a metal's formation energy can be about 0.1 eV too high for each Sn atom, as our fit to measured intermetallics also finds, with a wide scatter. That changes its energy above the hull only where elemental Sn is a competing phase."], "structure": {"cell": {"a": 6.187}, "sites": [["Co", "4a", 0, 0, 0], ["Sn", "4c", 0.25, 0.25, 0.25], ["Sb", "4d", 0.75, 0.75, 0.75]], "relaxed_in": "r²SCAN", "starting_structure": "a calculated one from the Open Quantum Materials Database"}, "values": {"unscreened_plasma_energy_of_free_electrons_eV": 4.19, "lowest_plasmon_eV": 16.74, "interband_onset_eV": null, "reflectance_percent": {"450 nm": 46, "550 nm": 45, "633 nm": 48, "650 nm": 50}, "permittivity_at_633_nm": {"ε1": 4.4, "ε2": 18}, "dip_in_reflectance": {"wavelength_nm": 400, "reflectance_percent": 42}, "interband_ε2": {"0.5 eV": 47, "0.75 eV": 32, "1 eV": 22, "1.25 eV": 16, "1.5 eV": 17, "2 eV": 17, "3 eV": 14, "5 eV": 7.8}, "colour_CIELAB": {"L*": 73, "a*": 1, "b*": 0, "C*": 1}, "sunlight_absorbed_by_an_opaque_piece_percent": 48, "daylight_through_a_10_nm_film_percent": 26, "absorption_of_a_small_sphere_in_water_um2_per_um3": {"400 to 700 nm": 11, "700 to 1350 nm": 5.9}, "mean_interband_ε2_from_800_to_2500_nm": 24}, "ground_state": {"method": "r²SCAN", "program": "dft", "energy_above_hull_meV_per_atom": 149, "magnetic_order": "none"}, "notes_on_the_results": {"notes": ["The mean ε₁ first rises through zero at 1.23 eV, but with an ε₂ of 17 that is too damped to count as a plasmon. The lowest zero that is sharp, or has little loss, is the plasmon at 16.74 eV.", "Up to 8 eV, the mean ε₂ of the transitions between bands has local peaks of 23 at 1.7 eV, 50 at 3.7 eV and 7.8 at 6.6 eV. It is already over 1 at 0.3 eV, the lowest energy that is looked at, so no onset is given. A clear window, in which it stays under 1 just above the plasmon, is looked for only where the plasmon lies under 5 eV.", "Between 0.5 and 5 eV, a small sphere of it in water absorbs with its most prominent peak at 2.92 eV, where its cross-section for each volume is 14 μm² per μm³ and ε is 6.9 + 15i. By 5 eV that cross-section has risen further, to 49. The sphere's plasmon needs ε₁ near −3.5 and a small ε₂."]}, "run_times": {"this_property": ["r²SCAN single point with independent-particle optics (3 atoms, 1,024 k-points, 47 bands, k·p interpolation between the k-points): 27 s on 4 vCPUs (Intel Xeon)."]}}